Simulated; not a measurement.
{"formula": "AgCoTe2", "space_group": "R-3m", "property": "electric field gradients and quadrupole couplings", "method": {"name": "r²SCAN+rVV10", "program": "dft", "known_error": "In our tests on 74 crystals, 83 quadrupole couplings of various elements lay typically 10% from the measured ones, and within 25% four times in five, though small ones can be far off."}, "notes": ["The gradients are for atoms at rest. Vzz is the tensor's principal value of largest size. A coupling is the size of eQVzz/h, for the isotope's tabulated quadrupole moment Q (Stone, IAEA, INDC(NDS)-0833, 2021).", "Spin–orbit coupling is left out, which can move the gradients at and beside Te. In our tests it moved some heavy elements' by next to nothing, and Bi's in Bi₂Se₃ by over half."], "caution": "Some of these results are doubtful; see the notes after them.", "values": {"sites": {"Ag": {"Vzz_1e21_V_per_m2": -17.3, "asymmetry": 0.0}, "Co": {"Vzz_1e21_V_per_m2": 4.51, "asymmetry": 0.0, "Vzz_axis": "along c", "isotope": "59Co", "quadrupole_coupling_size_MHz": 45.8, "highest_NQR_line_MHz": 9.82}, "Te": {"Vzz_1e21_V_per_m2": 6.81, "asymmetry": 0.0}}}, "structure": {"cell": {"a": 3.768, "c": 23.825}, "sites": [["Ag", "3a", 0, 0, 0], ["Co", "3b", 0, 0, 0.5], ["Te", "6c", 0, 0, 0.1116]], "relaxed_in": "r²SCAN+rVV10", "starting_structure": "a calculated one from the Alexandria database"}, "ground_state": {"method": "r²SCAN+rVV10", "program": "dft", "energy_above_hull_meV_per_atom": 134, "magnetic_order": "none"}, "notes_on_the_results": {"notes": ["By Löwdin's projections, Co's d orbitals hold 7.97 electrons, and dxy + dx²−y² − (dxz + dyz)/2 − dz² is +0.11, with z along the axis of Vzz. These counts move charge from anions to cations, so they compare only between sites with like neighbours, and to about 0.03 electron. A positive imbalance makes Vzz more positive, but uneven p orbitals, which aren't counted, often outweigh it.", "At Ag and Te, a coarser mesh of k-points may change the gradient by up to a quarter, or by 0.04 × 10²¹ V/m² where it is small."]}, "run_times": {"this_property": ["r²SCAN+rVV10 single point with electric field gradients, 2 runs (4 atoms): 8 s (4,624 k-points) and 36 s (10,800 k-points) on 16 vCPUs.", "r²SCAN+rVV10 single point (4 atoms, 2,700 k-points): 45 s on 4 vCPUs (Intel Xeon).", "Together these used 15 vCPU-minutes."]}}